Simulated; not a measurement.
{"formula": "Na2Co2(C2O4)3·2H2O", "space_group": "P2_1/c", "property": "Bader charges", "method": {"name": "r²SCAN+U+rVV10 (U = 2.3 eV on Co), with Bader's analysis of the density", "program": "our DFT code", "known_error": "In our tests on over 100 crystals, our DFT code's and VASP's mean charges of an element differed by 0.01 e in the median, and by about 0.3 e at most, in perchlorates, where our DFT code's match a calculation with all the electrons."}, "notes": ["A Bader charge is not an oxidation state: in a salt it's usually smaller, and in an alloy it also counts how the atoms share the space.", "Our own script averages the atoms' charges, and gives any maximum of the density on a bond between two like atoms of a non-metal or metalloid to those atoms.", "The remaining notes are on the crystal's structure and ground state.", "In our tests on oxides, the gap in r²SCAN with a U missed measured ones by 0.5 eV on average, and was about as often too wide as too narrow.", "r²SCAN+U+rVV10 can choose the wrong magnetic order, or give one to a crystal that really has none."], "structure": {"cell": {"a": 5.868, "b": 15.486, "c": 6.81, "beta": 99.61}, "sites": [["Na", "4e", 0.0371, 0.1834, 0.1875], ["Co", "4e", 0.2365, 0.1001, 0.7865], ["H", "4e", 0.3334, 0.026, 0.1409], ["H", "4e", 0.4661, 0.117, 0.1513], ["C", "4e", 0.002, 0.5369, 0.0766], ["C", "4e", 0.2918, 0.6503, 0.7116], ["C", "4e", 0.44, 0.7334, 0.7461], ["O", "4e", 0.0771, 0.6607, 0.672], ["O", "4e", 0.1089, 0.1041, 0.4816], ["O", "4e", 0.1145, 0.5251, 0.248], ["O", "4e", 0.3238, 0.0857, 0.0919], ["O", "4e", 0.3484, 0.2246, 0.7639], ["O", "4e", 0.3437, 0.6983, 0.2826], ["O", "4e", 0.4015, 0.5801, 0.726]], "relaxed_in": "r²SCAN+U+rVV10 (U = 2.3 eV on Co)", "starting_structure": "a measured one from the Crystallography Open Database"}, "values": {"mean_charges_e": {"Na": 0.9, "Co": 1.47, "H": 0.65, "C": 1.74, "O": -1.27}, "mean_basin_volumes_Å3": {"Na": 8.5, "Co": 9.5, "H": 1.7, "C": 5.1, "O": 16.1}}, "ground_state": {"method": "r²SCAN+U+rVV10", "program": "our DFT code", "energy_above_hull_meV_per_atom": 76, "magnetic_order": "antiferromagnetic"}, "notes_on_the_results": {"notes": ["The basins leave out 2% of the cell, where the density is under 0.001 electrons per bohr³."]}, "run_times": {"this_property": ["Our DFT code, r²SCAN+U+rVV10 single point with Bader charges (112 atoms, 40 k-points, spin-polarised): 20 min on 16 vCPUs (AMD EPYC)."]}}